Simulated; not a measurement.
{"film": "amorphous In–Ga–Zn oxide (In:Ga:Zn = 3:1:2)", "defect": "an oxygen vacancy", "method": "Plane-wave PAW DFT in VASP 6.6.1, with the potentials In_d, Ga_d_GW, Zn, O and H, at 450 eV, in a periodic amorphous cell of about 72 metal atoms, made self-consistent at the one k-point (¼, ¼, ¼). Each run begins with a rough one in PBEsol, which in a charged cell gives a BRMIX warning, as it starts from neutral atoms. Every run is a single point at a structure that r²SCAN relaxed in our DFT code, in a cell that a learned potential had quenched. A defect's structure is a minimum from a search about one site. It needn't be the lowest there, nor its charge the stable one. The cell has one defect for about 100 O, and a uniform background cancels any charge. Its O are matched to the perfect film's by the least movement, which also names any vacant site, and a distance from the defect is from the nearest of that site and its H. r²SCAN and LAK are meta-GGAs, and HSE06 is a screened hybrid. A shift is a core electron's binding energy, as XPS sees it, less its element's mean in the perfect cell. An initial-state shift has no hole, and is that of the depth of r²SCAN's 1s level, for the metals too. A shift with the hole comes from the cost in total energy of taking an electron from one atom's O 1s, In 3d, Ga 2p or Zn 2p shell and out of the cell, while the valence electrons relax, without spin, and the atoms and the other core electrons are held. That cost less the 1s level's depth is set against its mean over eight O, or two atoms of that metal, drawn at random from the perfect cell, and the difference is added to the initial-state shift. A defect's cell is aligned with the perfect one on the levels of the half of the atoms that lie furthest from the defect. The atoms described are any hydroxyl's O, the nearest metal to any H on metal and, where electrons are trapped, the nearby metal or pair of metals whose spheres gain most s electrons in r²SCAN. Beside an H, those must also match the metals that hold the electrons in our DFT code. If that leaves no O or no metal, the most changed one is added, which is that within 4 Å whose 1s level the defect moves most, up or down. In, Ga and Zn count as bonded to O within 2.65, 2.35 and 2.5 Å, and to H within 2.45, 2.2 and 2.25, and H to O within 1.3.", "film's_making": "The film is modelled by 7 cubic, periodic and stoichiometric cells of 168 atoms, with no surface and no hydrogen of their own. A learned potential cooled each from a melt, at 10 K/ps from 1,900 to 700 K, at no pressure. 1 more of this film's cells was dropped for beginning to crystallise. r²SCAN relaxed the cells to zero pressure, though a cube keeps a shear stress of about 1 GPa, and aged them: it put a vacancy (neutral, and +2) or a proton at each O, or a hydride beside each metal atom, relaxed, undid that and relaxed again, and kept any form that was over 0.04 eV lower with no O–O or metal–metal bond. A wider search can still find lower ones. A sputtered or ALD film isn't made so, and its structure may differ.", "known_errors": "An initial-state shift can have the wrong sign beside a defect: in our first 450 or so defects, r²SCAN's hole added 0.4 to 1.0 eV at a hydroxyl, and took 0.3 to 1.0 eV from a metal with trapped electrons, 0.2 ± 0.1 from a hydride's metal and 0.1 ± 0.2 from an O beside a vacancy. Beside a charged defect that was alone, with no free carriers, the shifts would be roughly 0.2 eV higher for each positive charge and lower for each negative one, which can be 100% of them, and that isn't added. The few drawn atoms leave the zero of the shifts with a hole unsure by about 0.04 eV, or 8% of a shift of 0.5 eV. In five defects' cells, a cutoff of 600 eV or four k-points moved r²SCAN's shifts by at most 0.01 eV, or 2% of their mean size. Between gases, such shifts were within about 5% of those of PySCF with all electrons, though each metal had only two or three gases. No larger cell was tried, and no second code has repeated a film.", "lab_check": "Against hydroxyls' measured O 1s shifts in eight crystalline hydroxides and oxyhydroxides, r²SCAN's were 14% (0.16 eV) off on average, mostly too small, which passes our bar of 25%. LAK's and HSE06's were 12% off. In amorphous InGaZnO₄, ZnGa₂O₄ and ZnAl₂O₄, seven separations of O 1s from a metal's line, less the same in that metal's own oxide, were 92% (0.23 eV) off in r²SCAN, which misses that bar, though the sources themselves scatter by 0.1 to 0.3 eV. The shifts of metal–metal bonds in GaSe and InSe had the right sign and were 33% too small, but are too few for a test. No shift at a vacancy or a hydride was checked.", "series": "XPS shifts: oxygen vacancies in amorphous In–Ga–Zn oxide (In:Ga:Zn = 3:1:2)", "cell": {"name": "cell 1, site 101", "atoms_with_no_defect": "In36 Ga12 Zn24 O96", "side_Å": 12.97, "film's_density_g/cm³": 6.19}, "charge": "+2", "metals_about_the_vacant_site_in_the_perfect_film": "In2Zn2", "atoms_within_4_Å_of_the_defect_or_described_below,_by_their_numbers_in_this_cell,_xyz_in_Å": "the vacant site: 0.00 0.00 0.00; O 156: 1.33 -0.25 -1.01; Zn 53: 1.38 -0.99 0.76; In 10: 0.67 1.64 -1.29; In 11: -0.21 -1.37 -1.80; Zn 56: -1.29 -0.06 2.13; O 129: 0.34 -1.00 2.37; O 76: 1.25 1.60 1.62; O 152: -1.08 0.61 -2.37; O 97: 0.66 -2.76 -0.42; O 103: -2.14 -1.69 -1.13; O 93: -2.78 -0.13 1.06; O 83: -0.60 2.98 -0.30; O 163: 3.26 -0.61 1.24; Zn 54: 3.08 1.54 0.97; In 14: -3.11 0.16 -1.76; O 109: 2.79 2.10 -0.93; Zn 52: 0.53 3.36 1.36; In 33: 1.37 0.78 3.54; O 77: -0.97 1.12 3.60; In 15: -3.24 -2.16 0.87", "about_this_form": ["A wider search in r²SCAN has since found a lower form at this site and charge."], "atoms": [{"line": "O 1s of atom 93", "is": "the most changed O within 4 Å", "neighbours_(and_how_many_O_each_metal_has)": "Zn at 1.83 Å (3 O), In at 2.09 Å (5 O), In at 2.11 Å (6 O)", "from_the_defect_Å": 2.98, "in_the_perfect_film": "Zn at 1.90 Å (4 O), In at 2.05 Å (5 O), In at 2.06 Å (6 O)", "moved_from_there_Å": 0.19, "initial-state_shift_in_r²SCAN_eV": 0.13, "of_which_the_change_from_the_perfect_film_eV": 0.64, "shift_with_the_hole_eV": {"r²SCAN": 0.17, "LAK": 0.2, "HSE06": 0.15}}, {"line": "Zn 2p of atom 56", "is": "the most changed metal within 4 Å", "neighbours": "O at 1.83, 1.90 and 1.92 Å; nearest metal Zn at 2.83 Å", "from_the_defect_Å": 2.49, "in_the_perfect_film": "O at 1.90, 1.97, 2.01 and 2.03 Å; nearest metal Zn at 2.78 Å", "moved_from_there_Å": 0.54, "initial-state_shift_in_r²SCAN_eV": 0.74, "of_which_the_change_from_the_perfect_film_eV": 0.97, "shift_with_the_hole_eV": {"r²SCAN": 0.51, "LAK": 0.51, "HSE06": 0.52}}], "other_atoms_within_4_Å": {"columns": "the atom (and its neighbours), its distance from the defect in Å, its initial-state shift in r²SCAN, and the change in that from the perfect film, in eV", "rows": ["O 156 (In2Zn, was In2GaZn) 1.69 0.02 0.47", "Zn 53 (4 O) 1.86 0.34 0.27", "In 10 (5 O, was 6 O) 2.19 0.28 0.38", "In 11 (5 O, was 6 O) 2.27 0.01 0.52", "O 129 (InZn3) 2.60 0.11 0.61", "O 76 (InZn2) 2.60 -0.22 0.42", "O 152 (In4) 2.67 0.20 0.50", "O 97 (In2GaZn) 2.87 0.51 -0.11", "O 103 (In3Zn) 2.95 0.15 0.34", "O 83 (In2GaZn) 3.06 0.52 0.21", "O 163 (Zn4) 3.54 0.26 -0.17", "Zn 54 (4 O) 3.57 0.05 0.13", "In 14 (5 O) 3.58 0.14 0.20", "O 109 (In2Zn2) 3.61 -0.10 -0.01", "Zn 52 (4 O) 3.67 0.35 0.09", "In 33 (7 O) 3.87 0.09 0.22", "O 77 (In3Zn) 3.90 0.25 0.19", "In 15 (5 O) 3.99 -0.30 0.29"]}, "initial-state_shifts_in_r²SCAN_of_the_cell's_95_O": {"mean_change_from_the_perfect_film_of_the_11_within_4_Å_eV": 0.28, "greatest_eV": {"here": 0.76, "at_the_same_sites_in_the_perfect_film": 0.81}, "number_over_+0.8_eV": {"here": 0, "at_the_same_sites_in_the_perfect_film": 1}}, "rough_addition_to_the_shifts_beside_the_defect_if_it_were_alone,_with_no_background_or_free_carriers,_as_a_point_charge_in_the_film's_calculated_static_permittivity_eV": 0.37, "mean_seconds_for_one_hole_on_16_vCPUs,_with_the_last_two_starting_from_r²SCAN's_orbitals": {"the start in PBEsol": 236, "r²SCAN": 404, "LAK": 491, "HSE06": 3082}, "run_times": ["r²SCAN ground state, with core levels and field gradients, in VASP, 2 runs (167 to 168 atoms): 529 to 615 s each on 16 vCPUs (AMD EPYC, Intel Xeon).", "single points with a core hole in r²SCAN, then LAK, then HSE06, in VASP, 2 runs (167 atoms): 3,833 to 4,595 s each on 16 vCPUs (AMD EPYC, Intel Xeon).", "LAK ground state, with core levels and field gradients, in VASP (167 atoms): 531 s on 16 vCPUs (Intel Xeon).", "HSE06 ground state, with core levels and field gradients, in VASP (167 atoms): 3,116 s on 16 vCPUs (AMD EPYC)."]}